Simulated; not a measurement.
{"molecule": "Cr(CO)3", "what": "The cross section and rate for the ionisation of tricarbonylchromium by electrons, with its polarisability, in the gas", "formula": "C3CrO3", "ligands": {"CO": "carbonyl"}, "about": "Each species is calculated as one molecule in vacuum, in its lowest form found. Molecules are chosen to fill series, and some have never been made.", "series": ["The ions of M(CO)3, in the gas", "The ions of Cr(CO)ₙ, in the gas"], "method": {"structure": "The lowest form found of the neutral, a quintet, from starts that the learned potential OrbMol-v2 proposed. It was relaxed in ωB97X-D3(BJ), in PySCF.", "cross_section": "The binary-encounter-Bethe (BEB) model of Kim and Rudd (Phys. Rev. A 50, 3954), a formula with no fitted constant, on the binding and kinetic energies of Hartree–Fock orbitals from PySCF 2.15.1. Those are in def2-TZVP. The level with the largest share (82%) of the orbital that ωB97X-D3(BJ)'s ion lacks is moved to ωB97M-V's vertical ionisation energy, as is any that lies above that, and the others keep Hartree–Fock's energies, which are often too deep. The rates depend strongly on those levels, so they're rougher than the peak. It's the total over all the ions that a collision gives, but leaves out excitation followed by autoionisation. Orbitals of like energies are listed together. Atoms beyond Ne have that basis uncontracted, and SBKJC core potentials, after Huo and Kim (Chem. Phys. Lett. 319, 576). Ionisation from those cores is left out.", "on_G₀W₀'s_levels": "The same sum, on ωB97X-D3(BJ)'s orbitals in that basis, with their binding energies from PySCF's G₀W₀ (density-fitted, by analytic continuation), and with no level moved. Each estimates a band of the photoelectron spectrum, without spin–orbit coupling, though beyond about 20 eV a real band often breaks up into satellites. Levels that DFT puts deeper than 40 eV only keep DFT's energies, and are marked so. A level's make-up is Löwdin's, in the free atoms' orbitals. Each spin has levels of its own, which only roughly stand for the ion's multiplets.", "dipole_and_polarisability": "ωB97M-V without its VV10 term, in PySCF, with all electrons in x2c-TZVPPall and diffuse functions. The polarisability is the electronic part alone, from the dipole in small static fields."}, "checks_against_measurements": ["On 1 measured peak cross section of a transition metal's compound, BEB on Hartree–Fock's levels is off by 0.30 Å² (2.0%), but that is too few to judge. BEB on G₀W₀'s levels is off by 9.7%.", "The rates, and the cross sections away from the peak, aren't checked.", "On 23 measured first photoelectron bands of transition metals' compounds (mostly closed shells), G₀W₀ is off by a mean of 0.25 eV (2.6%) and at most 0.7 eV, which passes the limit of 5% that was set beforehand. Their deeper levels aren't checked.", "On 16 measured polarisabilities (of hydrides, halides, three metallocenes and OsO4), ωB97M-V is off by a mean of 0.31 Å³ (3.6%), which passes the limit of 6% that was set beforehand, as do its trends. It had no case like this one, so this counts as unchecked."], "doubts": ["Some of these results are doubtful; see the notes after them."], "vertical_ionisation_energy_eV": {"ωB97M-V": 6.44, "PBE0-D3(BJ)": 6.78, "r²SCAN-D4": 7.07, "B2GP-PLYP-D3(BJ)": 6.4, "CCSD(T)": 6.49}, "Hartree–Fock_orbitals_[binding_eV,kinetic_eV,electrons]": [[6.2, 43.1, 1, "moved to the ionisation energy"], [7.5, 55.7, 1], [12.2, 121.5, 2], [12.9, 133.6, 2], [14.9, 54.9, 1], [15.4, 52.4, 2], [15.6, 58.2, 1], [15.9, 50.5, 1], [17.0, 53.4, 1], [17.5, 51.7, 4], [17.9, 53.2, 3], [18.2, 47.5, 1], [18.3, 54.9, 3], [18.8, 52.2, 1], [19.9, 66.1, 1], [20.8, 65.8, 1], [22.6, 69.8, 4], [39.1, 77.3, 2], [41.8, 78.0, 4], [54.2, 82.5, 2], [55.2, 81.8, 1], [65.1, 83.5, 3], [90.5, 45.3, 1], [99.2, 45.6, 1], [309.1, 436.2, 6], [562.0, 794.4, 6]], "BEB_cross_section_Å²": {"8 eV": 0.286, "10 eV": 0.761, "12 eV": 1.16, "15 eV": 1.78, "20 eV": 3.32, "30 eV": 6.66, "50 eV": 9.88, "70 eV": 11.0, "100 eV": 11.3, "200 eV": 9.8, "500 eV": 6.21, "1000 eV": 3.9}, "its_peak": {"eV": 94, "Å²": 11.3}, "BEB_rate_coefficient_for_Maxwellian_electrons_m³_per_s": {"kT = 2 eV": {"value": 8e-16, "with_the_methods'_highest_and_lowest_ionisation_energies": [6e-16, 8.2e-16]}, "kT = 3 eV": {"value": 3.6e-15, "with_the_methods'_highest_and_lowest_ionisation_energies": [3e-15, 3.7e-15]}, "kT = 5 eV": {"value": 1.6e-14, "with_the_methods'_highest_and_lowest_ionisation_energies": [1.4e-14, 1.6e-14]}, "kT = 10 eV": {"value": 7.2e-14, "with_the_methods'_highest_and_lowest_ionisation_energies": [6.8e-14, 7.2e-14]}}, "on_G₀W₀'s_levels": {"G₀W₀_levels_[binding_eV,kinetic_eV,electrons,make-up]": [[6.3, 69.2, 1, "48% Cr 3d, 27% C 2p"], [6.9, 80.9, 1, "47% Cr 3d, 21% C 2p"], [8.0, 102.3, 1, "72% Cr 3d"], [8.3, 126.9, 2, "90% Cr 3d"], [8.5, 123.3, 1, "89% Cr 3d"], [14.3, 53.9, 3, "36% C 2s, 28% C 2p"], [14.6, 51.9, 1, "38% C 2s, 30% C 2p"], [15.3, 53.7, 3, "67% O 2p, 29% C 2p"], [15.5, 52.4, 2, "55% O 2p, 28% C 2p"], [15.9, 53.3, 7, "60% O 2p, 29% C 2p"], [16.1, 54.5, 2, "68% O 2p, 29% C 2p"], [18.5, 69.8, 2, "55% O 2p, 20% O 2s"], [19.1, 68.9, 4, "52% O 2p"], [34.2, 78.7, 2, "58% O 2s"], [34.9, 79.1, 4, "58% O 2s"], [49.7, 82.1, 3, "99% Cr 3p", "DFT's"], [53.9, 83.2, 3, "99% Cr 3p", "DFT's"], [79.8, 45.1, 1, "97% Cr 3s", "DFT's"], [83.7, 45.5, 1, "97% Cr 3s", "DFT's"], [282.8, 435.4, 6, "99% C 1s", "DFT's"], [525.3, 793.7, 6, "100% O 1s", "DFT's"]], "BEB_cross_section_Å²": {"8 eV": 0.273, "10 eV": 0.914, "12 eV": 1.54, "15 eV": 2.36, "20 eV": 4.75, "30 eV": 8.76, "50 eV": 12.4, "70 eV": 13.7, "100 eV": 13.9, "200 eV": 12.0, "500 eV": 7.54, "1000 eV": 4.71}, "its_peak": {"eV": 90, "Å²": 14.0}, "BEB_rate_coefficient_for_Maxwellian_electrons_m³_per_s": {"kT = 2 eV": 9.8e-16, "kT = 3 eV": 4.7e-15, "kT = 5 eV": 2.1e-14, "kT = 10 eV": 9.4e-14}, "agreement": "Its first level, at 6.30 eV, is 2% below ωB97M-V's vertical ionisation energy. Its peak is 24% above that on Hartree–Fock's levels, and its rate at kT = 3 eV is 29% above theirs."}, "in_ωB97M-V": {"dipole_moment_D": 1.07, "mean_polarisability_Å³": 15.1}, "atoms_in_ωB97X-D3(BJ)_Å": "Cr 0.000 0.000 0.000; C 1.029 -0.613 -1.588; O 1.626 -0.907 -2.511; C 0.098 1.950 -0.167; O 0.157 3.089 -0.264; C -1.069 -0.233 1.662; O -1.683 -0.307 2.617", "notes_on_the_results": {"doubts": ["The methods disagree on the spin of Cr(CO)3: the singlet is lower in r²SCAN-D4 and B2GP-PLYP-D3(BJ), by up to 1.17 eV. The relaxed Cr(CO)3 is taken as the quintet in every method."]}, "run_times": ["ωB97X-D3(BJ) relaxations of a neutral species, with its vibrations, and its single points in four functionals and with spin–orbit coupling, and its ions at that structure, its Hartree–Fock orbitals and its dipole in small fields, in PySCF (7 atoms): 2,280 s on 8 vCPUs (AMD EPYC).", "ωB97X-D3(BJ) single points of a neutral and its cation, with the neutral's Hartree–Fock orbitals and G0W0 levels, in PySCF (7 atoms): 213 s on 4 vCPUs (Intel Xeon)."]}